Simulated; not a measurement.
{"formula": "La3Co2Si4", "space_group": "C2/m", "property": "plasma frequency and Fermi velocity", "method": {"name": "r²SCAN", "program": "The DFT code and BoltzTraP2 26.3.1", "known_error": "In our tests on 28 metals, its plasma frequencies missed the measured ones by 13% in the median and were mostly too high, most of all in the magnets Fe and FeSn, at 1.7 and 2.6 times the measured."}, "notes": ["BoltzTraP2 interpolated the bands from 2354 irreducible k-points. The sums over the Fermi surface are at 300 K, without spin–orbit coupling, averaged over magnetic domains. The plasma frequency is Drude's, unscreened. All electrons are taken to have one mean free path λ, which isn't calculated. Correlations that make electrons heavier are left out.", "These are the figures of the magnetic order that is given, and can change much with that order.", "The remaining notes are on the crystal's structure and ground state.", "r²SCAN puts the magnetic metals Cr, Fe and Co too low in energy beside many of their compounds, so one that has been made can seem unstable, most of all where that element is among its competing phases."], "caution": "The crystal's structure or ground state is in some doubt; see the notes after the results.", "values": {"plasma_frequency_eV": 2.22, "rms_fermi_velocity_1e5_m_per_s": 2.94, "resistivity_times_mean_free_path_1e-16_ohm_m2": 31.7, "lowest_plasma_frequency_eV": 1.74, "highest_plasma_frequency_eV": 2.44, "resistivity_times_mean_free_path_along_best_axis_1e-16_ohm_m2": 27.8, "resistivity_times_mean_free_path_along_worst_axis_1e-16_ohm_m2": 43.0}, "structure": {"cell": {"a": 11.572, "b": 4.073, "c": 8.097, "beta": 108.01}, "sites": [["La", "2a", 0, 0, 0], ["La", "4i", 0.3963, 0, 0.3191], ["Co", "4i", 0.2963, 0, 0.6376], ["Si", "4i", 0.1282, 0, 0.3961], ["Si", "4i", 0.2775, 0, 0.9206]], "relaxed_in": "r²SCAN", "starting_structure": "a calculated one from the Alexandria database"}, "ground_state": {"method": "r²SCAN", "program": "dft", "energy_above_hull_meV_per_atom": 67, "magnetic_order": "antiferromagnetic"}, "notes_on_the_results": {"notes": ["The plasma frequency is 2.44 eV at 13° from a, 2.41 along b and 1.74 at 13° from the normal to the ab plane, with a root mean square of 2.22. On their own k-mesh, these sums have 0.44 states per eV and atom at the Fermi level.", "The resistivity times λ is 27.8 × 10⁻¹⁶ Ω m² along b, 28.3 at 12° from a and 43.0 at 12° from the normal to the ab plane, with a harmonic mean of 31.7.", "The remaining notes are on the crystal's structure and ground state.", "DFT often gives a metal weak moments that the real one lacks, so this one's may not be real."]}, "run_times": {"this_property": ["r²SCAN single point with band energies, 12 runs (18 atoms, 288 k-points, spin-polarised): from 77 s (bands at 122 k-points) to 3.2 min (bands at 471 k-points) on 16 vCPUs (AMD EPYC), summing to 26 min.", "BoltzTraP2, band interpolation and Boltzmann transport, 4 runs (18 atoms, 16 bands): from 5 s (122 irreducible k-points) to 24 s (2,354 irreducible k-points) on 4 vCPUs, summing to 39 s.", "Together these used 7.0 vCPU-hours."]}}